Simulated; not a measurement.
{"material": "amorphous Al₆₀Si₄₀ oxide", "nominal_atomic_percent": {"Al": 22.22, "O": 62.96, "Si": 14.81}, "how_its_cells_were_made": "The learned potential PET-MAD-S 1.6 cooled 6 melts of about 99 atoms (starting temperature 3500 to 4400 K) at 78 to 97 K/ps, with its pressure corrected to DFT's, to 45% of their starting temperature, and then to 300 K in a few ps. VASP, in r²SCAN+rVV10 without spin, then relaxed each glass's atoms and volume at 0 K. Springs kept the hot anions from pairing. So fast a quench leaves more disorder than a real glass has, and the composition may really crystallise or unmix.", "cell": "Number 6 of 6. One cell's values scatter about the glass's.", "atoms_in_the_cell": {"Al": 22, "O": 61, "Si": 14}, "structure": {"method": "A learned potential's quench, last relaxed in r²SCAN+rVV10 by our DFT code.", "cubic_cell_side_angstrom": 10.362, "positions_angstrom": {"Al": [[5.82, 8.89, 3.07], [1.3, 7.49, 2.54], [7.56, 4.56, 2.26], [7.94, 5.59, 4.66], [1.27, 8.22, 5.23], [0.25, 8.54, 8.34], [8.98, 7.69, 2.93], [0.27, 3.38, 9.38], [3.24, 1.85, 9.88], [0.44, 4.6, 4.29], [8.29, 2.73, 4.18], [9.36, 4.34, 7.0], [1.46, 6.11, 7.82], [8.88, 1.34, 6.51], [4.1, 9.64, 5.95], [4.02, 7.28, 7.45], [7.39, 9.33, 0.98], [5.65, 1.12, 4.46], [5.36, 1.23, 1.12], [4.85, 9.39, 9.42], [1.27, 0.58, 6.7], [3.2, 2.33, 2.67]], "O": [[4.18, 7.81, 5.7], [8.54, 5.44, 0.13], [7.53, 8.58, 2.77], [8.66, 3.0, 6.06], [4.43, 7.98, 0.02], [10.17, 1.43, 7.75], [0.89, 4.43, 0.3], [1.82, 4.38, 5.22], [0.0, 8.03, 3.98], [4.11, 2.39, 8.44], [4.82, 7.5, 3.04], [9.55, 5.27, 5.4], [6.64, 9.67, 9.45], [0.72, 10.16, 0.19], [7.8, 8.17, 7.54], [10.35, 0.79, 5.36], [0.8, 7.56, 6.88], [4.28, 9.09, 7.74], [7.97, 7.88, 0.18], [6.03, 4.74, 1.54], [2.22, 9.65, 5.71], [9.64, 1.93, 10.23], [2.33, 7.28, 4.1], [1.51, 2.02, 9.39], [8.9, 3.63, 8.68], [7.26, 4.13, 4.02], [7.98, 5.59, 7.76], [2.22, 1.83, 4.03], [4.06, 5.28, 10.19], [7.38, 1.32, 4.5], [10.07, 7.43, 1.5], [5.25, 9.76, 4.47], [2.63, 7.01, 8.9], [1.99, 9.05, 2.15], [0.76, 5.5, 2.81], [9.31, 9.69, 8.88], [8.43, 2.97, 2.09], [7.01, 6.67, 5.57], [4.26, 3.56, 6.1], [4.88, 1.76, 2.94], [3.01, 5.82, 6.89], [5.59, 6.67, 7.87], [5.83, 9.93, 1.64], [2.34, 6.48, 1.23], [0.57, 4.59, 7.88], [4.42, 2.84, 0.58], [8.53, 0.21, 1.34], [8.35, 6.04, 3.0], [7.62, 0.38, 7.17], [4.16, 5.47, 4.52], [10.15, 2.94, 3.95], [4.66, 1.06, 6.05], [1.26, 9.96, 8.2], [0.33, 0.64, 2.72], [6.33, 4.26, 9.4], [10.29, 7.08, 9.26], [4.27, 0.45, 10.18], [2.51, 1.3, 1.39], [2.73, 3.95, 2.27], [2.28, 1.93, 6.69], [6.85, 1.91, 0.42]], "Si": [[3.29, 4.74, 5.66], [6.99, 6.83, 7.16], [3.82, 2.22, 6.9], [9.26, 6.97, 0.15], [8.36, 1.74, 0.94], [7.83, 4.71, 9.19], [7.77, 9.61, 8.28], [5.23, 4.24, 0.26], [3.43, 6.75, 10.33], [0.28, 0.75, 9.27], [1.42, 0.07, 1.61], [0.67, 1.52, 4.01], [3.95, 7.03, 4.26], [1.69, 4.92, 1.58]]}}, "density": {"method": "The volume that VASP's r²SCAN+rVV10 gave after the learned potential's quench.", "known_error": "It was 4% from the measured density (root mean square) in 45 oxide glasses and dense films.", "g_per_cm3": 2.93}, "thermal_conductivity": {"method": "Calculated by the harmonic theory of Allen and Feldman, in r²SCAN+rVV10 without spin, by our plane-wave PAW DFT code. That relaxed the cell's atoms again at its volume, to 0.003 eV/Å, and found its force constants by perturbation theory, at 500 eV and Γ. They were interpolated to 4×4×4 wavevectors, with the long-ranged forces of the Born charges. A mode's diffusivity sums its couplings to the others by the heat flux, and we gave that sum's delta function a Gaussian's standard deviation of 1.6 meV, which is four spacings of the lower half of the modes. The modes have Bose–Einstein statistics, and the structure is frozen at every temperature. Anharmonicity, the long free paths of sound waves, any electrons' heat and a film's interfaces are left out.", "known_error": "It usually reads low, and it failed its check on films. For about 55 bulk oxide glasses at room temperature, it gave a median 0.8 of the measured value, and 0.65 to 1.1 for eight in ten. About a quarter of those were measured as diffusivities, which we multiplied by our own heat capacities. For 19 oxide and nitride films the median was 0.8 too, but that range was 0.5 to 1.6, and it predicted the changes between one laboratory's films no better than assuming none. In–Zn and In–Ga–Zn oxides read 0.45 to 0.75, and no oxide of Hf or Zr could be checked. Other temperatures are nearly unchecked, and the cold values can be much lower still, as Si₃N₄'s was at 100 K.", "at_300_k_w_per_m_k": 1.23, "along_x_y_and_z_at_300_k_w_per_m_k": [1.08, 1.26, 1.35], "by_temperature_w_per_m_k": {"100 K": 0.513, "150 K": 0.777, "200 K": 0.976, "250 K": 1.12, "300 K": 1.23, "400 K": 1.38, "500 K": 1.46, "600 K": 1.52}}, "dielectric_response": {"method": "Perturbation theory in r²SCAN+rVV10 by our DFT code, on a shifted 2×2×2 mesh, with the ions' part from the harmonic modes at Γ. One soft mode can dominate that part in a cell.", "known_error": "These weren't themselves checked against measurements. In 356 oxide cells both constants were a median 2% above those of a method in VASP, whose static constant erred by about 25% against measured oxides. That one was 1.6 to 1.8 times too high for five of nine films with much La or Zr, and only 0.4 to 0.6 of the four highest measured constants, those of Nb₂O₅, SrTa₂O₆, LaLuO₃ and a bismuth borate.", "electronic_dielectric_constant": 2.63, "static_dielectric_constant": 6.94, "mean_born_charges_e": {"Al": 2.78, "O": -1.74, "Si": 3.22}}, "run_times": ["r²SCAN+rVV10 relaxation, perturbation theory with a field and Allen–Feldman sums in our DFT code (97 atoms): 380 s on 16 vCPUs (AMD EPYC)."]}